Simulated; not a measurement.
{"material": "amorphous Mo₄₄B₄₀N₁₀W₆", "nominal_atomic_percent": {"B": 40.0, "Mo": 44.0, "N": 10.0, "W": 6.0}, "how_its_cells_were_made": "The learned potential PET-MAD-S 1.6 cooled 6 melts of about 100 atoms (starting temperature 3300 to 3700 K) at 91 to 100 K/ps, with its pressure corrected to DFT's, to 45% of their starting temperature, and then to 300 K in a few ps. VASP, in r²SCAN at one k-point, without spin, then relaxed each glass's atoms and volume at 0 K. Springs keep nitrogen atoms from pairing while a cell is hot, so a real melt might lose that nitrogen as gas. So fast a quench leaves more disorder than a real glass has, and the composition may really crystallise or unmix.", "cell": "Number 2 of 6. One cell's values scatter about the glass's.", "atoms_in_the_cell": {"B": 40, "Mo": 44, "N": 10, "W": 6}, "structure": {"method": "A learned potential's quench, relaxed in r²SCAN by VASP.", "cubic_cell_side_angstrom": 10.35, "positions_angstrom": {"B": [[5.41, 1.66, 9.8], [0.16, 1.94, 6.85], [2.69, 9.94, 6.59], [9.21, 7.31, 2.66], [5.71, 2.11, 8.14], [8.12, 8.28, 1.63], [10.2, 2.2, 0.73], [9.39, 9.19, 7.89], [6.66, 0.69, 0.53], [0.6, 5.43, 3.06], [9.27, 3.24, 3.6], [5.29, 3.45, 5.28], [6.26, 4.81, 4.83], [1.9, 4.42, 9.37], [7.91, 6.32, 2.07], [2.41, 9.32, 2.28], [1.48, 8.8, 3.81], [9.76, 8.66, 1.25], [7.64, 8.47, 8.05], [2.12, 6.13, 3.48], [9.05, 7.64, 8.8], [5.11, 6.91, 7.98], [2.17, 2.64, 8.22], [1.09, 7.2, 7.08], [7.83, 0.61, 3.99], [7.61, 1.5, 5.69], [1.1, 3.55, 7.14], [2.34, 8.41, 7.43], [8.42, 4.14, 8.19], [2.42, 10.22, 9.81], [2.81, 7.09, 0.19], [6.1, 8.02, 8.83], [8.78, 4.51, 9.84], [9.49, 1.17, 9.95], [5.18, 5.19, 8.06], [2.53, 8.84, 0.63], [1.42, 0.1, 3.17], [4.77, 7.82, 4.66], [5.53, 9.44, 4.78], [1.43, 6.06, 10.12]], "Mo": [[2.94, 5.2, 1.57], [5.08, 6.28, 10.17], [4.0, 5.24, 4.41], [0.99, 8.18, 9.25], [4.63, 8.88, 6.76], [3.97, 2.43, 3.83], [2.07, 1.59, 5.87], [2.17, 2.32, 0.07], [5.77, 5.23, 2.53], [9.23, 6.63, 0.37], [1.42, 5.01, 5.55], [8.45, 1.42, 1.94], [0.19, 7.13, 4.43], [3.69, 1.0, 8.26], [1.1, 7.37, 1.8], [5.98, 0.28, 2.96], [2.96, 6.12, 8.28], [6.16, 6.58, 6.02], [7.31, 6.08, 8.63], [5.35, 1.24, 5.94], [4.28, 3.63, 9.43], [10.29, 2.96, 8.9], [7.11, 2.87, 4.08], [0.52, 9.26, 6.13], [9.64, 1.39, 4.82], [3.86, 7.66, 2.53], [6.62, 3.72, 6.99], [9.07, 7.31, 6.62], [6.69, 7.84, 3.38], [0.81, 2.22, 2.7], [6.22, 10.24, 8.66], [8.6, 1.0, 7.62], [6.15, 8.75, 0.73], [7.49, 9.46, 5.8], [9.64, 9.48, 3.32], [8.25, 5.52, 4.07], [5.75, 2.72, 1.42], [8.19, 4.13, 1.59], [0.49, 4.37, 0.84], [8.58, 9.57, 10.01], [2.65, 7.46, 5.37], [3.56, 3.64, 6.7], [3.9, 8.51, 9.23], [10.34, 5.58, 8.36]], "N": [[9.71, 5.53, 5.55], [4.75, 4.51, 0.88], [9.98, 4.34, 2.88], [2.19, 3.39, 1.87], [2.62, 3.6, 4.78], [4.42, 1.44, 2.25], [5.57, 7.09, 1.71], [7.67, 7.39, 5.1], [2.23, 1.19, 3.87], [3.21, 5.62, 6.29]], "W": [[7.51, 2.47, 9.58], [4.24, 0.23, 0.71], [0.78, 0.02, 1.01], [3.42, 9.89, 4.39], [0.88, 0.43, 8.37], [9.25, 3.63, 6.18]]}}, "density": {"method": "The volume that VASP's r²SCAN gave after the learned potential's quench.", "known_error": "Against 31 measured amorphous metals it was 3% high on average, and its root-mean-square error in a change was 9%.", "g_per_cm3": 8.83}, "resistivity": {"method": "Calculated by the Kubo–Greenwood formula, in r²SCAN without spin, by our plane-wave PAW DFT code, at 500 eV on a shifted 3×3×3 mesh. The formula's delta function is broadened to a half-width of 0.1 eV at 1/e of its height. The conductivity is averaged over the axes. The structure is VASP's relaxed one, with no thermal motion, so the temperature enters only by the Fermi function. Spin–orbit coupling, localisation beyond the cell, and a real sample's impurities, voids and surfaces are left out.", "known_error": "It narrowly missed our bar on 93 measured amorphous metals with under 40% of Mn, Fe and Co. It was about 10% low on average, and the root-mean-square error of the logarithm was 26% (32% among films), against 53% for one constant. By a split made afterwards, the 71 that are based on transition metals give 21% against 28%, with 83% of clearly different pairs in the right order, where our bar is 85%. All ten that measure over 300 µΩ cm came out at 0.4 to 0.7 of that. Only one of the 93 held nitrogen, and none was a boride or phosphide of an early transition metal.", "cautions": ["Some of these results are doubtful; see the notes after them."], "at_300_k_microohm_cm": 168.0, "at_other_broadenings_microohm_cm": {"0.05 eV": 180.0, "0.2 eV": 160.0, "0.4 eV": 153.0}, "notes_on_the_results": {"cautions": ["In this cell, the program found no broadening at which the conductivity is level at 300 K.", "Among the checked alloys that were calculated at 100 to 200 µΩ cm, one constant did as well as this method (22%), so a small difference from another such alloy may not be real."]}}, "density_of_states": {"method": "Our sums over the same levels, in r²SCAN without spin, by our plane-wave PAW DFT code, each broadened by exp(−x²/s²) with s = 0.15 eV, and counting both spins.", "known_error": "It wasn't checked against measurements. A measured Sommerfeld coefficient is larger than the bare one, by the electrons' coupling to vibrations and spins.", "at_the_fermi_level_per_ev_and_atom": 0.42}, "run_times": ["r²SCAN ground state and Kubo–Greenwood sums in our DFT code (100 atoms): 105 s on 16 vCPUs (AMD EPYC)."]}